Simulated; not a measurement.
{"formula": "CoSbS", "space_group": "Pca2_1", "property": "electric field gradients and quadrupole couplings", "method": {"name": "r²SCAN", "program": "dft", "known_error": "In our tests on 74 crystals, 83 quadrupole couplings of various elements lay typically 10% from the measured ones, and within 25% four times in five, though small ones can be far off."}, "notes": ["The gradients are for atoms at rest. Vzz is the tensor's principal value of largest size. A coupling is the size of eQVzz/h, for the isotope's tabulated quadrupole moment Q (Stone, IAEA, INDC(NDS)-0833, 2021).", "Spin–orbit coupling is left out, which can move the gradients at and beside Sb. In our tests it moved some heavy elements' by next to nothing, and Bi's in Bi₂Se₃ by over half."], "caution": "The crystal's structure or ground state is in some doubt; see the notes after the results.", "structure": {"cell": {"a": 5.845, "b": 5.831, "c": 5.847}, "sites": [["Co", "4a", 0.0148, 0.2261, 0], ["Sb", "4a", 0.1222, 0.6323, 0.1186], ["S", "4a", 0.1236, 0.1214, 0.3722]], "relaxed_in": "r²SCAN", "starting_structure": "a calculated one from the Alexandria database"}, "values": {"sites": {"Co": {"Vzz_1e21_V_per_m2": -3.53, "asymmetry": 0.36, "isotope": "59Co", "quadrupole_coupling_size_MHz": 35.8, "highest_NQR_line_MHz": 7.58}, "Sb": {"Vzz_1e21_V_per_m2": 36.9, "asymmetry": 0.06, "Vzz_axis": "towards a neighbouring S", "isotope": "121Sb", "quadrupole_coupling_size_MHz": 484, "highest_NQR_line_MHz": 145}, "S": {"Vzz_1e21_V_per_m2": 4.47, "asymmetry": 0.3, "isotope": "33S", "quadrupole_coupling_size_MHz": 7.5, "highest_NQR_line_MHz": 3.81}}}, "ground_state": {"method": "r²SCAN", "program": "dft", "energy_above_hull_meV_per_atom": 29, "magnetic_order": "none"}, "notes_on_the_results": {"notes": ["Among the atoms of Sb, Vzz lies along 4 different directions.", "By Löwdin's projections, Sb's p orbital along the axis of Vzz holds 0.80 electrons, and the two across it 1.17 each on average. These counts move charge from anions to cations, so they compare only between sites with like neighbours, and to about 0.03 electron. In our tests such counts followed large changes of a gradient, but not always those of about 10%.", "The remaining notes are on the crystal's structure and ground state.", "The crystal lies 29 meV per atom above another structure of this formula, a measured one (COD 9004094) in space group Pbca.", "Without spin–orbit coupling, a narrow gap in r²SCAN of a compound of Sb, Te, Hg or Tl can be too wide as well as too narrow."]}, "run_times": {"this_property": ["r²SCAN single point with electric field gradients (12 atoms, 200 k-points): 26 s on 4 vCPUs (Intel Xeon).", "r²SCAN single point (12 atoms, 200 k-points): 38 s on 4 vCPUs (AMD EPYC).", "Together these used 4.3 vCPU-minutes."]}}